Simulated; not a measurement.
{"formula": "LuMnO3", "space_group": "P6_3cm", "property": "the elastic constants, and the bulk, shear and Young's moduli", "method": {"name": "small strains, starting from the crystal as relaxed in RPBE", "program": "our DFT code", "run_in": "RPBE", "as_run": ["Our DFT code strained the relaxed crystal, in RPBE."], "in_general": "The cell is strained slightly along each independent direction, its atoms are relaxed, and the elastic constants are read from the stresses, in the ground state's own method and magnetic order. The moduli are Hill's means for a dense polycrystal at 0 K. They say how a perfect crystal gives at first, and nothing of when it yields or breaks. Our DFT code, VASP or ABINIT gives the forces and stresses, and our own scripts fit the constants to them. Outside our DFT code they also relax the atoms, and they correct VASP's stress for its cutoff."}, "notes": ["Our DFT code strained the relaxed crystal, in RPBE."], "values": {"bulk_modulus_in_GPa": 145, "shear_modulus_in_GPa": 70, "Young's_modulus_in_GPa": 181}, "structure": {"cell": {"a": 6.125, "c": 11.544}, "sites": [["Lu", "2a", 0, 0, 0], ["Lu", "4b", "1/3", "2/3", 0.047], ["Mn", "6c", 0.3339, 0, 0.2768], ["O", "2a", 0, 0, 0.3018], ["O", "4b", "1/3", "2/3", 0.2558], ["O", "6c", 0.3057, 0, 0.1125], ["O", "6c", 0.3608, 0, 0.4404]], "relaxed_in": "RPBE", "starting_structure": "a measured one from the Crystallography Open Database"}, "notes_on_the_results": {"notes": ["Elastic constants in GPa (atoms relaxed under strains of about 1%, x along a and y in the plane of a and b, averaged over magnetic domains): C₁₁ = 202, C₁₂ = 96.1, C₁₃ = 110, C₃₃ = 300, C₄₄ = 90.2.", "A polycrystal, by Hill's mean: bulk modulus 145 GPa, shear modulus 70.2 GPa, Young's modulus 181 GPa, Poisson's ratio 0.29."], "on_the_method": {"caveats": ["Its ground state is ferrimagnetic by opposed spins, unequal in size or number, on sites that are all alike in the starting structure."]}}, "run_times": {"this_calculation": ["Our DFT code, RPBE relaxation in a fixed cell for the elastic constants, 7 runs (30 atoms, 144 k-points, spin-polarised): from 73 s (3 steps) to 6.3 min (6 steps) on 16 vCPUs, summing to 27 min."]}}